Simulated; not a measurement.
{"formula": "Ag2ZnIn2S5", "space_group": "Cm", "property": "orbital make-up of the electronic states", "method": {"name": "r²SCAN, with Löwdin's projections of the states", "program": "our DFT code", "known_error": "In our tests on 61 crystals, our DFT code and VASP agreed within 0.05 eV on a centre and 1 point on a share nine times in ten, but another choice of orbitals often changes a share by 10 to 60% of itself, and typically moves a centre by 0.1 eV, or by 0.3 for an early metal's d and 0.7 for a metal's p."}, "notes": ["Our DFT code projects the states on free atoms' orbitals, made orthogonal by Löwdin's method, and our own script averages over energy, so counts and shares are approximate.", "A shell's centre is the mean energy of the middle 80% of its filled states, over all its element's atoms, and its marks are the means around their 10% and 90% points. Its count includes its share of the bonds, so a formally empty shell has one too.", "In our tests against measurement (in arXiv:1505.05245 and arXiv:2007.11150), r²SCAN put the d states of Zn and Cd 1.6 to 3.2 eV too high.", "Energies are from the valence-band top, and states are counted down to −12 eV, or −17 for Zn 3d, In 5s, In 5p and S 3p. A shell may have gaps between its marks, so its centre is a mean and needn't be a level. Weight in a distant band can pull a mark far out, and the centre too.", "The shares of the highest filled and the lowest empty state are means over any states that are degenerate with them. Those within 0.3 eV can differ, since a flatter band nearby can outweigh that state.", "These states are calculated without spin–orbit coupling, which would split In 5p.", "The remaining notes are on the crystal's structure and ground state.", "r²SCAN puts Cu's and Ag's filled d levels too high, so such a compound's gap is typically 0.6 to 1.1 eV too narrow, and can close."], "caution": "Some of these results are doubtful; see the notes after them.", "values": {"filled_shells": {"Ag 4d": {"electrons_per_atom": 9.8, "centre_eV": -3.19, "lower_mark_eV": -4.5, "upper_mark_eV": -1.4}, "Zn 3d": {"electrons_per_atom": 10.0, "centre_eV": -7.01, "lower_mark_eV": -7.2, "upper_mark_eV": -6.2}, "In 5s": {"electrons_per_atom": 0.9, "centre_eV": -7.14, "lower_mark_eV": -13.6, "upper_mark_eV": -4.0}, "In 5p": {"electrons_per_atom": 1.5, "centre_eV": null, "lower_mark_eV": null, "upper_mark_eV": -2.1}, "S 3p": {"electrons_per_atom": 4.9, "centre_eV": -3.33, "lower_mark_eV": -5.9, "upper_mark_eV": -1.0}}, "shares_within_0.3_eV_of_the_valence_band_top_percent": {"S 3p": 69, "Ag 4d": 27, "In 5p": 1, "Zn 3d": 1, "the rest": 3}, "shares_within_0.3_eV_of_the_conduction_band_bottom_percent": {"In 5s": 28, "S 3p": 18, "Ag 4d": 2, "In 5p": 1, "the rest": 52}, "shares_of_the_highest_filled_state_percent": {"S 3p": 72, "Ag 4d": 25, "Zn 3d": 1, "the rest": 2}, "shares_of_the_lowest_empty_state_percent": {"In 5s": 30, "S 3p": 9, "Ag 4d": 1, "the rest": 60}}, "structure": {"cell": {"a": 20.968, "b": 3.983, "c": 5.85, "beta": 106.11}, "sites": [["Ag", "2a", 0, 0, 0], ["Ag", "2a", 0.2121, 0, 0.2053], ["Zn", "2a", 0.4121, 0, 0.4126], ["In", "2a", 0.6036, 0, 0.6119], ["In", "2a", 0.8095, 0, 0.8001], ["S", "2a", 0.1068, 0, 0.8678], ["S", "2a", 0.3171, 0, 0.0668], ["S", "2a", 0.5037, 0, 0.2748], ["S", "2a", 0.7065, 0, 0.4745], ["S", "2a", 0.9033, 0, 0.6208]], "relaxed_in": "r²SCAN", "starting_structure": "a calculated one, made by putting other elements into a structure from the Materials Project or the Crystallography Open Database and relaxing it with the learned potential PET-OMat"}, "ground_state": {"method": "r²SCAN", "program": "our DFT code", "energy_above_hull_meV_per_atom": 21, "magnetic_order": "none"}, "notes_on_the_results": {"notes": ["Part of In 5p lies far down, among the s bands, which pull its lower mark down to −13.4 eV, and can pull its centre too, which comes out at −6.43 eV, so neither is given as a value.", "The rest of the states lies in shells that aren't named, such as most elements' outer s, or in no orbital, as between the atoms. At the conduction-band bottom it is so large that the named shells are a poor description. Most metals' empty p shells aren't projected on, so their neighbours' counts and shares take in part of that weight."]}, "run_times": {"this_property": ["Our DFT code, r²SCAN single point with density of states (10 atoms, 320 k-points, 1,960-point k-mesh for the density of states): 1.9 min on 16 vCPUs (AMD EPYC)."]}}